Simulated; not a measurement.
{"formula": "RbAgS", "space_group": "P6_3/mmc", "property": "effective masses", "method": {"name": "r²SCAN+rVV10 without spin–orbit coupling or phonons, as the bare bands' conductivity masses, averaged over each edge's carriers at 300 K", "program": "The DFT code and BoltzTraP2 26.3.1"}, "notes": ["A carrier's mass is the harmonic mean over directions.", "The distance to the next band is the least at one k-point, among the states within 0.1 eV of the edge.", "Spin–orbit coupling splits a degenerate valence top, and can make the holes' density-of-states mass lighter.", "The remaining notes are on the crystal's structure and ground state.", "r²SCAN+rVV10 puts Cu's and Ag's filled d levels too high, so such a compound's gap is typically 0.6 to 1.1 eV too narrow, and can close."], "caution": "Some of these results are doubtful; see the notes after them.", "values": {"electron_mass_mₑ": 0.16, "electron_masses_by_direction_mₑ": {"in the ab plane": 0.12, "along c": 0.43}, "electron_density_of_states_mass_mₑ": 0.17, "effective_density_of_conduction_states_at_300_K_per_cm3": 1.8e+18, "conduction_bottom_at": "Γ", "distance_to_the_next_conduction_band_eV": 1.09, "hole_mass_mₑ": 0.48, "hole_masses_by_direction_mₑ": {"in the ab plane": 0.33, "along c": 8.3}, "hole_density_of_states_mass_mₑ": 1.4, "effective_density_of_valence_states_at_300_K_per_cm3": 4e+19, "valence_top_at": "Γ", "distance_to_the_next_valence_band_eV": 0.0}, "structure": {"cell": {"a": 4.368, "c": 9.542}, "sites": [["Rb", "2a", 0, 0, 0], ["Ag", "2c", "1/3", "2/3", 0.25], ["S", "2d", "1/3", "2/3", 0.75]], "relaxed_in": "r²SCAN+rVV10", "starting_structure": "a calculated one from the Alexandria database"}, "ground_state": {"method": "r²SCAN+rVV10", "program": "dft", "energy_above_hull_meV_per_atom": 0, "magnetic_order": "none"}, "notes_on_the_results": {"notes": ["Two bands meet at the valence top, to within 5 meV.", "The gap of these bands, 0.79 eV, is well under HSE06's with spin–orbit coupling, 1.37, so a light band's mass is probably too light."], "on_the_method": {"known_error": "These bands' gap is far from HSE06's, which our tests don't cover, and a light band's mass can then be off by a factor of two or more."}}, "run_times": {"this_property": ["r²SCAN+rVV10 single point with band energies, 4 runs (6 atoms, 196 k-points): from 9 s (bands at 42 k-points) to 12 s (bands at 54 k-points) on 4 vCPUs (Intel Xeon), summing to 40 s.", "r²SCAN+rVV10 single point with band energies, 2 runs (6 atoms, 196 k-points, bands at 320 k-points): 7 s each on 16 vCPUs (Intel Xeon).", "BoltzTraP2, band interpolation and Boltzmann transport (6 atoms, 5 bands, 242 irreducible k-points): 29 s on 4 vCPUs (AMD EPYC).", "Together these used 8.3 vCPU-minutes."]}}